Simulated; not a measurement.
{"formula": "MgCuSn", "space_group": "F-43m", "property": "surface energy and work function", "of": {"face": "(1 1 0)", "termination": "MgCuSn, with MgCuSn at 2.18 Å beneath it as cut"}, "method": {"name": "r²SCAN on a slab", "program": "dft", "known_error": "In our r²SCAN tests, work functions were 0.2 eV too low on average and up to 0.7 (37 faces of 16 crystals), and five elements' mean surface energies within 21% of measurement; compounds' are untested."}, "notes": ["The surface stress is rough: in our test on one face of a metal, it went from 0.8 to 1.9 N/m with the mesh and the thickness.", "The cut breaks 14.8 Mg–Sn (3.09 Å), 7.4 Cu–Sn (2.68 Å) and 7.4 Mg–Cu (2.68 Å) bonds per nm², for the two new faces together.", "The slab is bare and stoichiometric. A learned potential (PET-OMat) chose its cut and starting positions, from which r²SCAN relaxed it. A reconstruction may have been missed, and no other thickness was tried.", "The values leave out spin–orbit coupling."], "caution": "The crystal's structure or ground state is in some doubt; see the notes after the results.", "structure": {"cell": {"a": 6.178}, "sites": [["Mg", "4a", 0, 0, 0], ["Cu", "4c", 0.25, 0.25, 0.25], ["Sn", "4b", 0.5, 0.5, 0.5]], "relaxed_in": "r²SCAN", "starting_structure": "a calculated one from the Materials Project", "slab": {"atoms": 21, "thickness_A": 15.3, "surface_cell": {"a": 4.37, "b": 6.18, "gamma": 90.0}}}, "values": {"surface_energy_J_per_m2": 1.0, "work_function_eV": 4.29, "tensile_surface_stress_averaged_over_directions_N_per_m": 0.7, "outer_atoms_move_out_from_slab_middle_A": {"Mg": -0.04, "Cu": -0.09, "Sn": 0.04}}, "ground_state": {"method": "r²SCAN", "program": "dft", "energy_above_hull_meV_per_atom": 0, "magnetic_order": "none"}, "notes_on_the_results": {"notes": ["The remaining notes are on the crystal's structure and ground state.", "Learned potentials relaxed some other structures of this formula and put them higher, and DFT didn't calculate them, so one may still be lower."]}, "run_times": {"this_property": ["The learned potential PET-OMat, first guess at the structure, which DFT may not use (3 atoms): 10 s on 4 vCPUs (AMD EPYC).", "The learned potential PET-OMat, screening and relaxations of candidate slabs, 3 runs (at most 112 atoms): from 24 s (1 face) to 84 s (7 faces) on 16 vCPUs, summing to 2.2 min.", "r²SCAN relaxation in a fixed cell, 4 runs (cell with vacuum, 4 steps): from 11 s (12 atoms, 81 k-points) to 97 s (21 atoms, 54 k-points) on 16 vCPUs (AMD EPYC), summing to 3.0 min.", "r²SCAN single point, 5 runs: from 31 s (12 atoms, 169 k-points, cell with vacuum) to 72 s (3 atoms, 3,510 k-points) on 4 vCPUs (AMD EPYC), summing to 3.8 min.", "r²SCAN single point, 3 runs (cell with vacuum): from 18 s (15 atoms, 169 k-points) to 44 s (30 atoms, 81 k-points) on 16 vCPUs (AMD EPYC), summing to 1.7 min.", "Together these used 2.1 vCPU-hours.", "These runs were for 4 cuts of its faces together."]}}